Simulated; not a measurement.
{"formula": "AgGeBO4", "space_group": "I-4", "property": "Pockels effect", "method": {"name": "r²SCAN perturbation theory for χ⁽²⁾, the Raman tensors, the Born charges and the vibrations at Γ, in a clamped cell at 0 K and at low optical frequency", "program": "The DFT code, with our own scripts for combining those by Veithen, Gonze and Ghosez's formula", "known_error": "In our tests on ten bulk crystals with gaps over 1.5 eV in r²SCAN, a main entry was typically 16% from the measured one and 0.6 to 1.3 times it, but three or four times off against films of AlN and GaN, and other entries were rougher."}, "notes": ["r is in Voigt's notation, with x, y and z along a, b and c. Symmetry gives the entries that aren't listed, and all change sign in the inverted crystal.", "Each largest value is over all polarisations of the light and directions of the field. The field's sense, which isn't given, is the one that makes r positive, and its parts' signs follow that.", "A field E changes the refractive index n by −n³rE/2.", "The remaining notes are on the crystal's structure and ground state.", "r²SCAN puts Cu's and Ag's filled d levels too high, so such a compound's gap is typically 0.8 to 1.5 eV too narrow, and can close."], "structure": {"cell": {"a": 4.872, "c": 7.034}, "sites": [["Ag", "2a", 0, 0, 0], ["Ge", "2b", 0, 0, 0.5], ["B", "2c", 0, 0.5, 0.25], ["O", "8g", 0.1214, 0.2767, 0.3646]], "relaxed_in": "r²SCAN", "starting_structure": "a calculated one from the Open Quantum Materials Database"}, "values": {"largest_r_pm_per_V": 1.33, "largest_n3r_pm_per_V": 8.19, "largest_n3r_over_the_permittivity_along_the_field_pm_per_V": 1.1, "of_the_largest_r": {"light_polarised": "at θ = 70° from z and φ = −20° from x", "field": "at θ = 29° from z and φ = 6° from x", "electrons_part_pm_per_V": 0.91, "ions_part_pm_per_V": 0.42, "clamped_permittivity_along_the_field": 7.41, "vibrations_that_give_most": [{"frequency_cm-1": 349, "part_pm_per_V": 0.74, "kinetic_energy": "65% on O and 35% on Ge"}, {"frequency_cm-1": 102, "part_pm_per_V": -0.38, "kinetic_energy": "57% on Ag, 25% on Ge and 16% on O"}]}, "r_pm_per_V": {"r13": -1.0, "r51": -0.97, "r63": 0.85, "r41": 0.24}, "electrons_parts_pm_per_V": {"r13": -0.81, "r51": -0.84, "r63": 0.3, "r41": 0.31}, "ions_parts_pm_per_V": {"r13": -0.19, "r51": -0.13, "r63": 0.55, "r41": -0.07}, "refractive_indices_for_light_polarised": {"across c": 1.836, "along c": 1.804}}, "ground_state": {"method": "r²SCAN", "program": "dft", "energy_above_hull_meV_per_atom": 47, "magnetic_order": "none"}, "notes_on_the_results": {"notes": ["The electrons' response keeps r²SCAN's own gap, which is about 2.3 eV on its k-mesh, though a mesh can miss the band edges. The cell is clamped, as above its acoustic resonances, so the part that a piezoelectric strain adds is left out.", "The product n³r is largest for about the same light and field as r.", "The ratio of n³r to the clamped permittivity along the field is largest for about the same light and field as r."]}, "run_times": {"this_property": ["r²SCAN DFPT Raman tensors and χ⁽²⁾ with their ground state (7 atoms, 5×5×5 k-mesh, further k-points of its own for the field's response): 27 s on 16 vCPUs (AMD EPYC).", "r²SCAN DFPT Γ-point phonons, permittivity and Born charges with their ground state (7 atoms, 6×6×6 k-mesh, further k-points of its own for the field's response): 24 s on 16 vCPUs (Intel Xeon).", "Together these used 14 vCPU-minutes."]}}